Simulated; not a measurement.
{"formula": "AuSnSe2", "space_group": "R-3m", "property": "orbital make-up of the electronic states", "method": {"name": "r²SCAN+rVV10, with Löwdin's projections of the states", "program": "our DFT code", "known_error": "In our tests on 61 crystals, our DFT code and VASP agreed within 0.05 eV on a centre and 1 point on a share nine times in ten, but another choice of orbitals often changes a share by 10 to 60% of itself, and typically moves a centre by 0.1 eV, or by 0.3 for an early metal's d and 0.7 for a metal's p."}, "notes": ["Our DFT code projects the states on free atoms' orbitals, made orthogonal by Löwdin's method, and our own script averages over energy, so counts and shares are approximate.", "A shell's centre is the mean energy of the middle 80% of its filled states, over all its element's atoms, and its marks are the means around their 10% and 90% points. Its count includes its share of the bonds, so a formally empty shell has one too.", "Energies are from the Fermi level, and states are counted down to −12 eV, or −17 for Sn 5s, Sn 5p and Se 4p. A shell may have gaps between its marks, so its centre is a mean and needn't be a level. Weight in a distant band can pull a mark far out, and the centre too.", "Densities of states are of both spins, and are converged to about 5%, except beside narrow peaks and in dips. Those at the Fermi level are averaged over about 0.1 eV, so beside a steep edge they take in its tail.", "The rest of the states lies in shells that aren't named, such as most elements' outer s, or in no orbital, as between the atoms. Most metals' empty p shells aren't projected on, so their neighbours' counts and shares take in part of that weight.", "These states are calculated without spin–orbit coupling, which would split Au 5d, Se 4p and Sn 5p."], "caution": "The crystal's structure or ground state is in some doubt; see the notes after the results.", "values": {"filled_shells": {"Au 5d": {"electrons_per_atom": 9.6, "centre_eV": -3.65, "lower_mark_eV": -5.2, "upper_mark_eV": -2.5}, "Sn 5s": {"electrons_per_atom": 1.6, "centre_eV": -6.78, "lower_mark_eV": -10.8, "upper_mark_eV": -0.5}, "Sn 5p": {"electrons_per_atom": 1.9, "centre_eV": null, "lower_mark_eV": null, "upper_mark_eV": -2.5}, "Se 4p": {"electrons_per_atom": 4.5, "centre_eV": -3.67, "lower_mark_eV": -7.0, "upper_mark_eV": -1.4}}, "states_at_the_fermi_level_per_eV_per_atom": 0.45, "mean_states_per_eV_per_atom_in_ranges_from_the_fermi_level": {"−1.5 to 0 eV": 0.23, "−0.3 to 0 eV": 0.38, "0 to 0.3 eV": 0.5, "0 to 1.5 eV": 0.19}, "shares_at_the_fermi_level_percent": {"Se 4p": 57, "Sn 5s": 28, "Au 5d": 5, "Sn 5p": 1, "the rest": 8}, "states_at_the_fermi_level_per_eV_per_atom_of_its_element": {"Au 5d": 0.097, "Sn 5s": 0.5, "Sn 5p": 0.025, "Se 4p": 0.51}}, "structure": {"cell": {"a": 4.155, "c": 23.262}, "sites": [["Au", "3a", 0, 0, 0], ["Sn", "3b", 0, 0, 0.5], ["Se", "6c", 0, 0, 0.1022]], "relaxed_in": "r²SCAN+rVV10", "starting_structure": "a calculated one from the Alexandria database"}, "ground_state": {"method": "r²SCAN+rVV10", "program": "our DFT code", "energy_above_hull_meV_per_atom": 195, "magnetic_order": "none"}, "notes_on_the_results": {"notes": ["Part of Sn 5p lies far down, among the s bands, which pull its lower mark down to −14.1 eV, and can pull its centre too, which comes out at −5.51 eV, so neither is given as a value.", "Within 1.5 eV of the Fermi level the density of states, per eV and atom and averaged over about 0.1 eV, is highest (0.51) at +0.25 eV. It stays above half of that from −0.47 to +0.53 eV. Unaveraged, it is under 0.002, as in a gap or a very light band, from about +0.58 to +1.18 eV.", "The remaining notes are on the crystal's structure and ground state.", "Another structure of this formula, one built by analogy with a form of AgSnSe₂, in space group R-3m too but with its atoms arranged differently, lies 75 meV per atom below the crystal."]}, "run_times": {"this_property": ["Our DFT code, r²SCAN+rVV10 single point with density of states (4 atoms, 10×10×10 k-mesh, 18×18×18 k-mesh for the density of states): 19 s on 16 vCPUs (Intel Xeon)."]}}